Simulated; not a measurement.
{"formula": "CaMg4In5", "space_group": "P4/mmm", "property": "Bader charges", "method": {"name": "r²SCAN, with Bader's analysis of the density", "program": "our DFT code", "known_error": "In our tests on over 100 crystals, our DFT code's and VASP's mean charges of an element differed by 0.01 e in the median, and by about 0.3 e at most, in perchlorates, where our DFT code's match a calculation with all the electrons."}, "notes": ["Sites are numbered by element in the order of the structure's list, and are given only where an element's atoms differ by 0.05 e or more.", "A Bader charge is not an oxidation state: in a salt it's usually smaller, and in an alloy it also counts how the atoms share the space.", "Our own script averages the atoms' charges, and gives any maximum of the density on a bond between two like atoms of a non-metal or metalloid to those atoms.", "Electrons between the atoms, as in an electride, count as an atom's unless the density has a maximum there."], "structure": {"cell": {"a": 3.758, "c": 16.945}, "sites": [["Ca", "1a", 0, 0, 0], ["Mg", "2g", 0, 0, 0.214], ["Mg", "2g", 0, 0, 0.4044], ["In", "1d", 0.5, 0.5, 0.5], ["In", "2h", 0.5, 0.5, 0.1208], ["In", "2h", 0.5, 0.5, 0.3087]], "relaxed_in": "r²SCAN", "starting_structure": "a calculated one from the Alexandria database"}, "values": {"mean_charges_e": {"Ca": 1.31, "Mg": 1.44, "In": -1.41}, "charges_of_unlike_sites_e": {"In1": -1.41, "In2": -1.37, "In3": -1.46}, "mean_basin_volumes_Å3": {"Ca": 15.7, "Mg": 8.1, "In": 38.3}}, "ground_state": {"method": "r²SCAN", "program": "our DFT code", "energy_above_hull_meV_per_atom": 59, "magnetic_order": "none"}, "run_times": {"this_property": ["Our DFT code, r²SCAN single point with Bader charges (10 atoms, 507 k-points): 24 s on 4 vCPUs (AMD EPYC)."]}}